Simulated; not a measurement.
{"formula": "Ba2Mg3Zn", "space_group": "R-3m", "property": "Bader charges", "method": {"name": "r²SCAN, with Bader's analysis of the density", "program": "our DFT code", "known_error": "In our tests on over 100 crystals, our DFT code's and VASP's mean charges of an element differed by 0.01 e in the median, and by about 0.3 e at most, in perchlorates, where our DFT code's match a calculation with all the electrons."}, "notes": ["A Bader charge is not an oxidation state: in a salt it's usually smaller, and in an alloy it also counts how the atoms share the space.", "Our own script averages the atoms' charges, and gives any maximum of the density on a bond between two like atoms of a non-metal or metalloid to those atoms.", "Electrons between the atoms, as in an electride, count as an atom's unless the density has a maximum there."], "caution": "The crystal's structure or ground state is in some doubt; see the notes after the results.", "values": {"mean_charges_e": {"Ba": 0.94, "Mg": -0.15, "Zn": -1.44}, "mean_basin_volumes_Å3": {"Ba": 32.6, "Mg": 28.3, "Zn": 39.9}}, "structure": {"cell": {"a": 6.417, "c": 15.988}, "sites": [["Ba", "6c", 0, 0, 0.3726], ["Mg", "9d", 0.5, 0, 0.5], ["Zn", "3a", 0, 0, 0]], "relaxed_in": "r²SCAN", "starting_structure": "a calculated one from the Alexandria database"}, "ground_state": {"method": "r²SCAN", "program": "our DFT code", "energy_above_hull_meV_per_atom": 59, "magnetic_order": "ferromagnetic", "kind_of_order_is_decided_in_this_method": false}, "notes_on_the_results": {"notes": ["The remaining notes are on the crystal's structure and ground state.", "The magnetic order is undecided, since the lowest states are too close to rank with confidence. DFT often gives a metal weak moments that the real one lacks, so this one's may not be real."]}, "run_times": {"this_property": ["Our DFT code, r²SCAN single point with Bader charges (6 atoms, 8×8×8 k-mesh, spin-polarised): 57 s on 4 vCPUs (AMD EPYC)."]}}